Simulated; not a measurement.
{"formula": "V3(PO4)2", "space_group": "P2_1/c", "property": "relaxed structure and formation energy", "method": {"name": "r²SCAN+U (U = 1 eV on V)", "program": "dft", "known_error": "On oxides and halides with a U in our tests, it missed measured formation enthalpies by 0.03 eV per atom and volumes by 1% on average. Its competing phases and elements may have used any of our builds. Put on one zero, their energies agreed within 0.13 meV per atom in nine of ten, but about one magnetic run in fifty ended in another state."}, "notes": ["A learned potential took the relaxation's first steps, and DFT finished it. No distortion of lower symmetry was looked for, except any that an order of spins or orbitals brings, so the crystal may be unstable against one.", "The hull is built from a list of measured and predicted phases of these elements, in the same method. Most of those were relaxed by a learned potential and then loosely by DFT, which in a few left the potential's cell as it was.", "The energies of the metals with a U, and of O₂, F₂ and Cl₂, each have a shift that is fitted to measured formation enthalpies.", "A label such as V1 counts that element's sites, in the structure's order.", "The formation energy is relative to V's fitted energy, black P (measured enthalpies usually start from red P or else from white P, which lies higher) and O₂'s fitted energy.", "Our list of phases has no other structure of this formula, so none was compared.", "The relaxed crystal is itself among the listed phases, one from the Materials Project.", "Its gap is called direct or indirect in the zone of the magnetic cell, which is twice as large as the crystal's primitive cell and folds its bands.", "In our tests on oxides, the gap in r²SCAN with a U missed measured ones by 0.5 eV on average, and was about as often too wide as too narrow.", "r²SCAN+U can choose the wrong magnetic order, or give one to a crystal that really has none."], "values": {"formation_energy_eV_per_atom": -2.444, "energy_above_hull_meV_per_atom": 23, "band_gap_eV": 2.91, "gap_is_direct": true, "least_direct_gap_eV": 2.91, "density_g_per_cm3": 3.76, "volume_Å3_per_atom": 11.63, "magnetic_order": "antiferromagnetic", "kind_of_order_is_decided_in_this_method": true, "net_moment_μB_per_formula_unit": 0.0, "dimensions_of_bonding": 3, "is_polar": false, "nearest_neighbours_Å": {"P–O": 1.53, "V–O": 2.11}, "neighbours": {"V1 and V2": "6 O at 2.11 to 2.22 Å [VO₆ octahedron, angles 67 to 115°]", "P": "4 O (2 at 1.53, 1 at 1.54 and 1 at 1.59 Å)", "O1": "1 P at 1.59 Å and 3 V (1 at 2.16, 1 at 2.17 and 1 at 2.22 Å)", "O2, O3 and O4": "1 P at 1.53 to 1.54 Å and 2 V at 2.11 to 2.18 Å"}, "shortest_distances_of_other_pairs_Å": {"V–V": 3.27}, "lowest_mixture_of_other_formulas": [{"formula": "V2O(PO4)", "space_group": "I4_1/amd", "share_of_atoms": 0.821, "formation_energy_eV_per_atom": -2.524, "structure_is_from": "the Materials Project"}, {"formula": "VPO4", "space_group": "Cmcm", "share_of_atoms": 0.154, "formation_energy_eV_per_atom": -2.574, "structure_is_from": "the Materials Project"}, {"formula": "P", "share_of_atoms": 0.026}], "energy_above_that_mixture_meV_per_atom": 23}, "structure": {"cell": {"a": 6.031, "b": 4.823, "c": 10.402, "beta": 91.38}, "sites": [["V", "2a", 0, 0, 0], ["V", "4e", 0.2549, 0.0111, 0.7265], ["P", "4e", 0.2501, 0.5762, 0.9049], ["O", "4e", 0.0425, 0.7278, 0.8381], ["O", "4e", 0.2304, 0.2389, 0.3986], ["O", "4e", 0.2439, 0.6867, 0.0434], ["O", "4e", 0.4449, 0.692, 0.8297]], "relaxed_in": "r²SCAN+U (U = 1 eV on V)", "before_relaxation": {"source": "a calculated one from the Alexandria database", "space_group": "P2_1/c", "cell": {"a": 6.141, "b": 4.888, "c": 10.665, "beta": 90.88}, "sites": [["V", "2a", 0, 0, 0], ["V", "4e", 0.2557, 0.0097, 0.7238], ["P", "4e", 0.2469, 0.5753, 0.903], ["O", "4e", 0.0419, 0.7296, 0.8389], ["O", "4e", 0.2258, 0.2383, 0.3953], ["O", "4e", 0.2429, 0.6827, 0.0399], ["O", "4e", 0.4406, 0.6885, 0.8279]]}}, "notes_on_the_results": {"notes": ["Through its 6 O, V1 shares edges with 2 V and 2 P, and corners with 4 V (V–O–V 115 to 121°) and 2 P. Through its 6 O, V2 shares edges with 1 V and 1 P, and corners with 6 V (V–O–V 115 to 128°) and 4 P. Through its 4 O, P shares edges with 2 V, and corners with 5 V.", "Occupations of the d shells' natural orbitals, out of 1 for each spin, with U = 1 eV on V: V1, majority 0.99 × 2, 0.97, 0.14, 0.13 and minority 0.12, 0.11, 0.04, 0.03 × 2; V2, majority 0.99 × 2, 0.98, 0.12 × 2 and minority 0.11, 0.10, 0.04, 0.03 × 2."]}, "run_times": {"relaxation_and_ground_state": ["The learned potential PET-OMat, first guess at the structure, which DFT may not use (26 atoms): 11 s on 4 vCPUs (AMD EPYC).", "r²SCAN+U single point, 18 runs (spin-polarised): from 6 s (26 atoms, 24 k-points, light settings) to 50 s (52 atoms, 72 k-points) on 16 vCPUs, summing to 4.7 min.", "r²SCAN+U single point, 6 runs (26 atoms, 24 k-points, light settings): from 17 s to 32 s (spin-polarised) on 4 vCPUs (Intel Xeon), summing to 2.5 min.", "r²SCAN+U relaxation, 3 runs (spin-polarised): from 23 s (26 atoms, 36 k-points, 5 steps) to 34 s (52 atoms, 16 k-points, 5 steps) on 16 vCPUs (Intel Xeon), summing to 89 s.", "r²SCAN+U single point with band energies, 2 runs (52 atoms, 72 k-points, spin-polarised): 40 s (bands at 5 k-points) and 99 s (bands at 52 k-points) on 16 vCPUs (Intel Xeon).", "Together these used 2.4 vCPU-hours."]}}